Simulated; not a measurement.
{"title": "NH₃(g) + H* → NH₂* + H₂(g), at a surface Si atom on H-covered 3C-SiC(001)-2×1", "sort": "exchange with a surface group", "process": "epitaxy on 3C-SiC from the vapour, or its doping, pretreatment or contamination", "equation": "NH₃(g) + H* → NH₂* + H₂(g)", "surface": "H-covered 3C-SiC(001)-2×1: rows of dimers, eight to a cell, on the face that ends in Si. Each dangling bond bears H. The site is a surface Si atom. In the equation, * marks a group on the surface.", "molecules": ["ammonia"], "series": [{"series": "exchange with a surface group, as the reaction changes (crystal: 3C-SiC; face: (001)-2×1; cover of the other sites: H; at a surface Si atom)", "what_changes": "the reaction", "here": "NH₃(g) + H* → NH₂* + H₂(g)"}], "method": {"slab": "The slab has 7 atomic layers, and was built at the bulk's r²SCAN+rVV10 lattice constants. Its lowest two layers are held, as is the underside's ending of H on dimers. The top's reconstruction and cover were chosen, and weren't tested against others. For this record DFT relaxed all but the 48 held atoms of the slab's 144 (Si₆₄C₄₈H₃₂), in a periodic cell of 12.31 by 12.31 Å at 90° (1.52 nm²) that is 25 Å high.", "dft": "Plane-wave PAW DFT in our DFT code, with a cutoff of 510 eV (around which the plane waves fade out), a 2×2 mesh of k-points shifted from Γ by 0.5 and 0.5 of a step, Gaussian smearing of 0.02 eV and a dipole correction. Each gas is one molecule in a box, at the same cutoff. Structures were converged on r²SCAN+rVV10's own forces, to 0.03 eV/Å unless a doubt says otherwise, by our optimiser, in which a learned potential only chooses the next point. Each energy is then a single point with a search for lower electronic states, magnetic ones included. The values in HSE06-D3(BJ), rev-vdW-DF2, RPBE and ωB97M-V are such single points on r²SCAN+rVV10's structures, and not those methods' own minima or saddles. RPBE has no dispersion term, so can put a state that dispersion binds, as it does a large adsorbed molecule, far too high.", "search": "Paths were searched with the potential PET-MAD (PET-MAD-S 1.6, learned from r²SCAN without spin), with D3(BJ) added. From 1 choice of reacting atoms it relaxed 123 poses with the bonds half made, tried to climb from 19 of them to saddles, and drove the bonds from 10 other starts, and found 29 paths, repeats included. 2 of the lowest paths were then tried in DFT. The record gives one that runs downhill from the gas if there is one, and otherwise the lowest, preferring those without side reactions. Each saddle has a negative curvature in DFT, and was followed down on both sides. A lower path, or another reaction altogether, may exist. Any barrier between the gas and the path's start wasn't searched for in DFT.", "zero_point_terms": "They are harmonic, from the vibrations of 12 atoms at and around the reacting bonds, with all the others held. Each is for r²SCAN+rVV10's own states, and needn't suit a method whose value is between others.", "warnings": "The optimiser's points go through the program's interface for dynamics, which can warn of a trajectory's energy whenever the search jumps to an unrelated structure. A real change of electronic state at a given structure shows against its single point, and is then listed as a doubt."}, "known_errors": ["This sort of step hasn't been checked against measurements. Where 17 of our saddles' energies from the gas were set against experiments, mostly for small molecules on silicon and metals, r²SCAN+rVV10 was off by 0.38 eV on average (70% of their mean size), and too low in 16. On the same structures the error was 0.30 eV (55%) in rev-vdW-DF2, 0.28 eV (51%) in RPBE.", "In 94 random steps of this kind, a second search with two to four times the tries found a path more than 0.1 eV lower, or one with no barrier, in 6, where barriers averaged 1.0 eV. Six slower ones hadn't ended, and neither search can find a mechanism that wasn't among its routes.", "On our structures, mostly of non-metals, VASP's single points repeated 133 of r²SCAN+rVV10's barriers to 0.008 eV on average (1% of their mean size), and 159 reaction energies to 0.012 eV (1%). A finer k-mesh moved such values by under 0.01 eV on average (under 1%), and by 0.17 eV at most.", "Energies are electronic ones, extrapolated to no smearing, with no zero-point, thermal or entropy terms and no spin–orbit coupling. They hold for this slab and coverage, and the slab's size wasn't varied for this case."], "reacting_bonds": {"site_and_mechanism": "the two bonds swap partners", "bonds_to_form": ["N145–Si11", "H146–H143"], "bonds_to_break": ["N145–H146", "Si11–H143"]}, "outcome": "One saddle was found on the path.", "values": [{"quantity": "barrier", "definition": "The energy of the saddle less that of the path's start.", "eV": {"r²SCAN+rVV10": 1.54, "HSE06-D3(BJ)": 1.48, "rev-vdW-DF2": 1.53, "RPBE": 1.75, "ωB97M-V": 1.74}, "agreement": "The slab's 4 methods with dispersion span 0.26 eV, or 17% of r²SCAN+rVV10's value.", "zero_point_term_to_add_eV": {"r²SCAN+rVV10": -0.04}}, {"quantity": "saddle's energy from the gas", "definition": "The energy of the saddle less that of the reactants apart. It's negative where the saddle lies below the gas's level.", "eV": {"r²SCAN+rVV10": 1.31, "HSE06-D3(BJ)": 1.24, "rev-vdW-DF2": 1.33, "RPBE": 1.85, "ωB97M-V": 1.47}, "agreement": "The slab's 4 methods with dispersion agree on the sign, and span 0.23 eV, or 18% of r²SCAN+rVV10's value. RPBE, without dispersion, has the same sign as r²SCAN+rVV10.", "zero_point_term_to_add_eV": {"r²SCAN+rVV10": 0.02}}, {"quantity": "reverse barrier", "definition": "The energy of the saddle less that of the path's end.", "eV": {"r²SCAN+rVV10": 1.69, "HSE06-D3(BJ)": 1.6, "rev-vdW-DF2": 1.7, "RPBE": 1.84, "ωB97M-V": 1.85}, "agreement": "The slab's 4 methods with dispersion span 0.25 eV, or 15% of r²SCAN+rVV10's value.", "zero_point_term_to_add_eV": {"r²SCAN+rVV10": 0.16}}, {"quantity": "largest rise", "definition": "Each method's own largest rise from one state to a later one, between the reactants and the products, among the states that it calculated. In r²SCAN+rVV10 it's from the path's start to the saddle.", "eV": {"r²SCAN+rVV10": 1.54, "HSE06-D3(BJ)": 1.48, "rev-vdW-DF2": 1.53, "RPBE": 1.85, "ωB97M-V": 1.74}, "agreement": "The slab's 4 methods with dispersion span 0.26 eV, or 17% of r²SCAN+rVV10's value.", "zero_point_term_to_add_eV": {"r²SCAN+rVV10": -0.04}}, {"quantity": "adsorption energy", "definition": "The energy of the path's start less that of the reactants apart. It's negative where the gas binds, before it reacts. Only places near the reacting sites were searched.", "eV": {"r²SCAN+rVV10": -0.23, "HSE06-D3(BJ)": -0.23, "rev-vdW-DF2": -0.2, "RPBE": 0.09, "ωB97M-V": -0.27}, "agreement": "The slab's 4 methods with dispersion agree on the sign, and span 0.07 eV, or 30% of r²SCAN+rVV10's value. RPBE, without dispersion, has the opposite sign to r²SCAN+rVV10.", "zero_point_term_to_add_eV": {"r²SCAN+rVV10": 0.06}}, {"quantity": "reaction energy", "definition": "The energy of the products apart less that of the reactants apart. It's negative where the step releases energy. The surface after was relaxed from this path's end, and may not be in its lowest form.", "eV": {"r²SCAN+rVV10": -0.34, "HSE06-D3(BJ)": -0.29, "rev-vdW-DF2": -0.32, "RPBE": -0.02, "ωB97M-V": -0.33}, "agreement": "The slab's 4 methods with dispersion agree on the sign, and span 0.05 eV, or 15% of r²SCAN+rVV10's value.", "zero_point_term_to_add_eV": {"r²SCAN+rVV10": -0.19}}, {"quantity": "reaction energy before anything leaves", "definition": "The energy of the path's end less that of the reactants apart.", "eV": {"r²SCAN+rVV10": -0.38, "HSE06-D3(BJ)": -0.35, "rev-vdW-DF2": -0.37, "RPBE": 0.0, "ωB97M-V": -0.39}, "agreement": "The slab's 4 methods with dispersion agree on the sign, and span 0.04 eV, or 11% of r²SCAN+rVV10's value.", "zero_point_term_to_add_eV": {"r²SCAN+rVV10": -0.15}}, {"quantity": "desorption energy of what leaves", "definition": "The energy of the products apart less that of the path's end. It includes the surface's relaxation afterwards, and no barrier to it was searched for.", "eV": {"r²SCAN+rVV10": 0.04, "HSE06-D3(BJ)": 0.07, "rev-vdW-DF2": 0.05, "RPBE": -0.02, "ωB97M-V": 0.06}, "agreement": "The slab's 4 methods with dispersion agree on the sign, and span 0.03 eV.", "zero_point_term_to_add_eV": {"r²SCAN+rVV10": -0.05}}], "rate_constants": {"about": "log₁₀ of rates in s⁻¹ over one saddle at one site, by harmonic transition-state theory. Each takes its method's energies, and r²SCAN+rVV10's quantum vibrations of the atoms that the zero-point terms cover, with those under 50 cm⁻¹ raised to that. The spread is that of the methods with dispersion. It isn't the whole error, since tunnelling, other paths, anharmonic motion and the other atoms' entropy are left out. None is given where a barrier is too low for the theory, or from a molecule that the method binds by under 3kT. They haven't been checked against measurements, and aren't rates of growth or etching.", "tables": [{"of": "From the gas over the saddle. It's for a free site and an ideal gas at 1 Torr, and holds while adsorbed molecules mostly desorb again. None is given where they would mostly fill the site.", "rates": [{"celsius": 1100, "log10_per_second": {"r²SCAN+rVV10": -2.9, "HSE06-D3(BJ)": -2.7, "rev-vdW-DF2": -3.0, "RPBE": -4.9, "ωB97M-V": -3.5}, "spread_in_decades": 0.8}, {"celsius": 1350, "log10_per_second": {"r²SCAN+rVV10": -2.1, "HSE06-D3(BJ)": -1.9, "rev-vdW-DF2": -2.1, "RPBE": -3.7, "ωB97M-V": -2.6}, "spread_in_decades": 0.7}, {"celsius": 1600, "log10_per_second": {"r²SCAN+rVV10": -1.4, "HSE06-D3(BJ)": -1.3, "rev-vdW-DF2": -1.5, "RPBE": -2.9, "ωB97M-V": -1.9}, "spread_in_decades": 0.6}]}]}, "states": {"about": "All of these are r²SCAN+rVV10's, unless a key names another method. An atom's number is its place in the cell, and a bonded neighbour is any atom within about 1.3 times the sum of the covalent radii, which at a saddle can be a mere contact. Energies count from the surface before the step, with any arriving gas far away. An imaginary wavenumber is from DFT's curvature along a direction that the optimiser's model gave, so its size is a lower limit. Stiff vibrations are the harmonic ones above 1300 cm⁻¹, of the atoms around the reacting bonds alone. Bader's charges are left out where their basins were doubtful, and on a slab with covalent bonds between like atoms, where their signs can mislead. Löwdin's are on another scale, and are too positive by the electrons that their orbitals miss, as their mean shows. A slab's gap and edges are those of the whole thin slab at its k-points, surface states and underside included, so they aren't the material's own. Those points omit Γ, so they can overstate even the slab's gap, and serve only to compare states. Where a molecule has no bound empty level, its LUMO is a state of its box. The dipole is the whole cell's, and is positive where its positive end is on top.", "in_order": [{"state": "the surface before the step", "is": "a minimum", "lengths_Å": {"Si11–H143": 1.49}, "stiff_vibrations_per_cm": [2198, 2203], "bonded_neighbours_Å": {"Si11": "H143 1.49, C23 1.89, C27 1.89, Si12 2.38", "H143": "Si11 1.49"}, "loewdin_charges_e": {"Si11": 0.65, "H143": -0.08, "mean of all atoms": 0.04}, "gap_eV": {"r²SCAN+rVV10": 2.49, "HSE06-D3(BJ)": 3.03}, "band_edges_from_the_vacuum_eV": {"r²SCAN+rVV10": {"highest_filled": -5.5, "lowest_empty": -3.01}, "HSE06-D3(BJ)": {"highest_filled": -5.82, "lowest_empty": -2.79}}, "dipole_e_Å": 0.13}, {"state": "the arriving gas", "is": "a molecule of NH₃", "lengths_Å": {"N145–H146": 1.01}, "stiff_vibrations_per_cm": [1670, 1671, 3473, 3592, 3595], "bonded_neighbours_Å": {"N145": "H146 1.01, H147 1.01, H148 1.01", "H146": "N145 1.01"}, "loewdin_charges_e": {"N145": -0.82, "H146": 0.33, "mean of all atoms": 0.04}, "homo_lumo_gap_eV": {"r²SCAN+rVV10": 6.23, "HSE06-D3(BJ)": 6.76}}, {"state": "the path's start", "is": "a minimum", "energy_eV": -0.23, "lengths_Å": {"N145–Si11": 3.43, "H146–H143": 3.47, "N145–H146": 1.01, "Si11–H143": 1.48}, "stiff_vibrations_per_cm": [1658, 1660, 2202, 2208, 3456, 3585, 3586], "bonded_neighbours_Å": {"Si11": "H143 1.48, C23 1.89, C27 1.89, Si12 2.37", "H143": "Si11 1.48", "N145": "H146 1.01, H147 1.01, H148 1.01", "H146": "N145 1.01"}, "loewdin_charges_e": {"Si11": 0.66, "H143": -0.09, "N145": -0.79, "H146": 0.33, "mean of all atoms": 0.04}, "gap_eV": {"r²SCAN+rVV10": 2.49, "HSE06-D3(BJ)": 3.03}, "dipole_e_Å": 0.46}, {"state": "the saddle", "is": "a saddle", "energy_eV": 1.31, "lengths_Å": {"N145–Si11": 1.86, "H146–H143": 1.39, "N145–H146": 1.09, "Si11–H143": 2.43}, "angles_deg": {"H146–N145–Si11": 93, "H143–Si11–N145": 64, "N145–H146–H143": 139, "Si11–H143–H146": 64}, "imaginary_wavenumber_per_cm": 141, "stiff_vibrations_per_cm": [1328, 1556, 1592, 2195, 2432, 3286, 3508], "bonded_neighbours_Å": {"Si11": "C27 1.86, C23 1.86, N145 1.86, Si12 2.34", "H143": "Si7 1.80", "N145": "H148 1.02, H147 1.02, H146 1.09, Si11 1.86", "H146": "N145 1.09"}, "loewdin_charges_e": {"Si11": 0.9, "H143": -0.32, "N145": -0.65, "H146": 0.32, "mean of all atoms": 0.04}, "gap_eV": {"r²SCAN+rVV10": 1.91, "HSE06-D3(BJ)": 2.44}, "dipole_e_Å": 0.45, "other_bonds_since_the_reactants": "Si7–H143 formed"}, {"state": "the path's end", "is": "a minimum", "energy_eV": -0.38, "lengths_Å": {"N145–Si11": 1.71, "H146–H143": 0.74, "N145–H146": 3.04, "Si11–H143": 4.46}, "stiff_vibrations_per_cm": [1559, 2184, 3568, 3673, 4405], "bonded_neighbours_Å": {"Si11": "N145 1.71, C23 1.89, C27 1.89, Si12 2.36", "H143": "H146 0.74", "N145": "H147 1.01, H148 1.01, Si11 1.71", "H146": "H143 0.74"}, "loewdin_charges_e": {"Si11": 0.95, "H143": 0.04, "N145": -0.86, "H146": 0.03, "mean of all atoms": 0.04}, "gap_eV": {"r²SCAN+rVV10": 2.49, "HSE06-D3(BJ)": 3.04}, "dipole_e_Å": 0.29}, {"state": "the surface after the step", "is": "a minimum", "lengths_Å": {"N145–Si11": 1.71}, "stiff_vibrations_per_cm": [1559, 2182, 3571, 3674], "bonded_neighbours_Å": {"Si11": "N145 1.71, C23 1.89, C27 1.89, Si12 2.36", "N145": "H148 1.01, H147 1.01, Si11 1.71"}, "loewdin_charges_e": {"Si11": 0.95, "N145": -0.86, "mean of all atoms": 0.04}, "gap_eV": {"r²SCAN+rVV10": 2.49, "HSE06-D3(BJ)": 3.04}, "band_edges_from_the_vacuum_eV": {"r²SCAN+rVV10": {"highest_filled": -5.31, "lowest_empty": -2.82}, "HSE06-D3(BJ)": {"highest_filled": -5.64, "lowest_empty": -2.6}}, "dipole_e_Å": 0.29}, {"state": "the leaving gas", "is": "a molecule of H₂", "lengths_Å": {"H146–H143": 0.74}, "stiff_vibrations_per_cm": [4427], "bonded_neighbours_Å": {"H143": "H146 0.74", "H146": "H143 0.74"}, "loewdin_charges_e": {"H143": 0.04, "H146": 0.04, "mean of all atoms": 0.04}, "homo_lumo_gap_eV": {"r²SCAN+rVV10": 10.91, "HSE06-D3(BJ)": 11.49}}]}, "structures": {"about": "Positions in Å of the reacting groups and the atoms that hold them, with the vacuum along +z. The slab is periodic in its plane, so two bonded atoms may be printed a cell apart. The minima and saddles are r²SCAN+rVV10's.", "the path's start": "Si7 6.50 3.08 13.80; Si11 6.51 6.15 13.80; Si12 8.88 6.14 13.80; C23 6.18 4.61 12.75; C27 6.18 7.70 12.78; H143 5.77 6.11 15.08; N145 7.68 7.75 16.59; H146 8.45 7.22 16.98; H147 6.83 7.33 16.96; H148 7.74 8.69 16.96", "the saddle": "Si7 6.58 3.14 13.99; Si11 6.56 6.18 13.71; Si12 8.90 6.16 13.78; C23 6.16 4.61 12.81; C27 6.16 7.72 12.76; H143 7.16 4.34 15.18; N145 5.85 6.25 15.43; H146 6.35 5.33 15.73; H147 4.83 6.17 15.48; H148 6.16 7.05 15.97", "the path's end": "Si7 6.50 3.08 13.81; Si11 6.54 6.15 13.83; Si12 8.90 6.16 13.78; C23 6.17 4.62 12.78; C27 6.17 7.69 12.78; H143 8.25 4.36 17.54; N145 6.00 6.12 15.45; H146 7.62 4.21 17.17; H147 5.04 6.13 15.75; H148 6.66 6.22 16.20"}, "run_times": ["relaxations with the learned potential PET-MAD and D3(BJ) (144 atoms): 103 s on 8 vCPUs (AMD EPYC).", "search for the step's paths with the learned potential PET-MAD and D3(BJ) (148 atoms): 6,917 s on 16 vCPUs (AMD EPYC).", "r²SCAN+rVV10 relaxation in our DFT code, with the learned potential PET-MAD choosing the steps, 4 runs (144 to 148 atoms): 52 to 99 s each on 16 vCPUs (AMD EPYC, Intel Xeon).", "r²SCAN+rVV10 single point in our DFT code, with a search for lower electronic states, 7 runs (144 to 148 atoms): 103 to 275 s each on 16 vCPUs (AMD EPYC, AMD EPYC 9755, Intel Xeon, Intel Xeon 6975P-C).", "r²SCAN+rVV10 relaxation of a molecule in our DFT code, with the learned potential PET-MAD choosing the steps, 2 runs (2 to 4 atoms): 11 to 12 s each on 8 vCPUs (AMD EPYC).", "r²SCAN+rVV10 single point of a molecule in our DFT code, with a search for lower electronic states, 2 runs (2 to 4 atoms): 13 to 22 s each on 8 vCPUs (AMD EPYC, AMD EPYC 9755).", "r²SCAN+rVV10 search for saddles and their ends in our DFT code, with the learned potential PET-MAD choosing the steps (148 atoms): 798 s on 16 vCPUs (AMD EPYC).", "rev-vdW-DF2 single point of a molecule in our DFT code, with a search for lower electronic states, 2 runs (2 to 4 atoms): 10 to 18 s each on 8 vCPUs (AMD EPYC, Intel Xeon).", "RPBE single point of a molecule in our DFT code, with a search for lower electronic states, 2 runs (2 to 4 atoms): 6 s each on 8 vCPUs (AMD EPYC, AMD EPYC 9755).", "HSE06-D3(BJ) single point of a molecule in our DFT code, with a search for lower electronic states, 2 runs (2 to 4 atoms): 11 to 13 s each on 8 vCPUs (AMD EPYC, AMD EPYC 9755).", "ωB97M-V single point of a molecule in our DFT code, with a search for lower electronic states, 2 runs (2 to 4 atoms): 32 to 49 s each on 8 vCPUs (AMD EPYC, AMD EPYC 9755).", "rev-vdW-DF2 single point in our DFT code, with a search for lower electronic states (144 atoms): 55 s on 16 vCPUs (AMD EPYC).", "RPBE single point in our DFT code, with a search for lower electronic states (144 atoms): 46 s on 16 vCPUs (AMD EPYC).", "HSE06-D3(BJ) single point in our DFT code, with a search for lower electronic states (144 atoms): 21 s on one H200.", "ωB97M-V single point in our DFT code, with a search for lower electronic states (144 atoms): 75 s on one H200.", "rev-vdW-DF2 single points on 4 structures in our DFT code, with a search for lower electronic states (148 atoms): 441 s on 16 vCPUs (AMD EPYC 9755).", "RPBE single points on 4 structures in our DFT code, with a search for lower electronic states (148 atoms): 485 s on 16 vCPUs (Intel Xeon).", "HSE06-D3(BJ) single points on 4 structures in our DFT code, with a search for lower electronic states (148 atoms): 75 s on one H100.", "ωB97M-V single points on 4 structures in our DFT code, with a search for lower electronic states (148 atoms): 279 s on one H100.", "r²SCAN+rVV10 force constants by finite differences in our DFT code, 5 runs (144 to 148 atoms): 442 to 2,389 s each on 16 vCPUs (AMD EPYC, AMD EPYC 9755, Intel Xeon 6975P-C, Intel Xeon Platinum 8259CL).", "r²SCAN+rVV10 force constants by finite differences in our DFT code, 2 runs (2 to 4 atoms): 40 to 42 s each on 8 vCPUs (AMD EPYC, Intel Xeon)."]}